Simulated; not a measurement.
{"formula": "YAuGeS3", "space_group": "Cmcm", "property": "band gap", "method": {"name": "HSE06, without phonons or spin–orbit coupling, but for the values that name the coupling", "program": "dft", "known_error": "In our tests on 150 semiconductors to which it gave 1 to 4 eV, HSE06 missed the measured gap by 0.3 eV on average, and was up to about 1 eV too narrow in ionic ones."}, "notes": ["HSE06's band edges were sought on its k-mesh, at points where the ground state's bands lie at or near their edges, and where its own levels pointed to a narrower gap. So a place that symmetry doesn't fix is usually taken from those bands, and is only rough.", "The change that spin–orbit coupling makes to the gap is from HSE06 made self-consistent with it.", "Coordinates of k are in the reciprocal axes of the conventional cell."], "values": {"band_gap_eV": 1.35, "gap_type": "indirect", "valence_top_at": "Γ", "conduction_bottom_at": "near k = (0, 0.51, 0)", "least_direct_gap_eV": 1.39, "least_direct_gap_at": "Γ", "band_gap_with_spin_orbit_eV": 1.33, "least_direct_gap_with_spin_orbit_eV": 1.37}, "structure": {"cell": {"a": 3.967, "b": 13.733, "c": 10.06}, "sites": [["Y", "4a", 0, 0, 0], ["Au", "4c", 0, 0.3393, 0.25], ["Ge", "4c", 0, 0.6887, 0.25], ["S", "4c", 0, 0.0732, 0.25], ["S", "8f", 0, 0.3635, 0.0208]], "relaxed_in": "r²SCAN", "starting_structure": "a calculated one from the Open Quantum Materials Database"}, "ground_state": {"method": "r²SCAN", "program": "dft", "energy_above_hull_meV_per_atom": 128, "band_gap_eV": 1.01, "band_gap_with_spin_orbit_eV": 0.99, "magnetic_order": "none"}, "notes_on_the_results": {"notes": ["At their nearest, the two edges' k-points lie 0.23 Å⁻¹ apart."]}, "run_times": {"this_property": ["HSE06 single point with band energies, 2 runs (12 atoms): 16 s (20 k-points, bands at 1 k-point) and 51 s (81 k-points, bands at 6 k-points) on 16 vCPUs (Intel Xeon).", "HSE06+SOC single point with band energies (12 atoms, 20 k-points, bands at 1 k-point): 2.7 min on 16 vCPUs (Intel Xeon).", "Together these used 61 vCPU-minutes."]}}